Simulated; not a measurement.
{"formula": "Rh2AuGa", "space_group": "P4/mmm", "property": "Mössbauer parameters", "of": {"nucleus": "197Au"}, "method": {"name": "r²SCAN", "program": "dft", "known_error": "Those of linear gold(I) were 11 to 38% too small, and those of square-planar gold(III) up to 1.9 mm/s off, most of all where the measured one is near zero."}, "notes": ["Spin–orbit coupling is left out, which can move the gradients at and beside Au. In our tests it moved some heavy elements' by next to nothing, and Bi's in Bi₂Se₃ by over half."], "structure": {"cell": {"a": 2.945, "c": 6.762}, "sites": [["Rh", "2g", 0, 0, 0.2843], ["Au", "1c", 0.5, 0.5, 0], ["Ga", "1d", 0.5, 0.5, 0.5]], "relaxed_in": "r²SCAN", "starting_structure": "a calculated one from the Alexandria database"}, "values": {"sites": {"Au": {"isomer_shift_mm_per_s": null, "quadrupole_splitting_mm_per_s": 0.26, "Vzz_1e21_V_per_m2": 2.5, "asymmetry": 0, "Vzz_axis": "along c"}}}, "ground_state": {"method": "r²SCAN", "program": "dft", "energy_above_hull_meV_per_atom": 65, "magnetic_order": "none"}, "notes_on_the_results": {"notes": ["The parameters are for atoms at rest. Velocities are for the γ ray of 77.3 keV. The splitting has the sign of eQVzz, for the ground level's tabulated quadrupole moment Q of +547 mb (Stone, IAEA, INDC(NDS)-0833, 2021).", "At Au the isomer shift comes out as +0.74 mm/s.", "By Löwdin's projections in the DFT code, Au's d orbitals hold 9.68 electrons, and dxy + dx²−y² − (dxz + dyz)/2 − dz² is +0.02, with z along the axis of Vzz. These counts move charge from anions to cations, so they compare only between sites with like neighbours, and to about 0.03 electron. A positive imbalance makes Vzz more positive, but uneven p orbitals, which aren't counted, often outweigh it.", "The isomer shift is against a source in Pt, from the density at the nucleus by a straight line that is fitted to the measured shifts of 12 sites. It misses those by nearly a fifth of their range, so the shift isn't given as a value."]}, "run_times": {"this_property": ["r²SCAN single point with electric field gradients (4 atoms, 17,248 k-points): 2.1 min on 4 vCPUs (Intel Xeon).", "r²SCAN single point with electric field gradients on a coarser k-mesh as a check (4 atoms, 6,776 k-points): 21 s on 4 vCPUs (Intel Xeon).", "r²SCAN single point (4 atoms, 3,388 k-points): 13 s on 4 vCPUs (AMD EPYC).", "Together these used 11 vCPU-minutes."]}}